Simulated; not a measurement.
{"formula": "CaAg2", "space_group": "Fd-3m", "property": "electric field gradients and quadrupole couplings", "method": {"name": "r²SCAN", "program": "dft", "known_error": "In our tests on 74 crystals, 83 quadrupole couplings of various elements lay typically 10% from the measured ones, and within 25% four times in five, though small ones can be far off."}, "notes": ["The gradients are for atoms at rest. Vzz is the tensor's principal value of largest size."], "caution": "The crystal's structure or ground state is in some doubt; see the notes after the results.", "values": {"sites": {"Ca": {"Vzz_1e21_V_per_m2": 0.0}, "Ag": {"Vzz_1e21_V_per_m2": -6.88, "asymmetry": 0.0, "Vzz_axis": "along ⟨111⟩"}}}, "structure": {"origin_choice": 2, "cell": {"a": 8.096}, "sites": [["Ca", "8a", 0.125, 0.125, 0.125], ["Ag", "16d", 0.5, 0.5, 0.5]], "relaxed_in": "r²SCAN", "starting_structure": "a calculated one from the Open Quantum Materials Database"}, "ground_state": {"method": "r²SCAN", "program": "dft", "energy_above_hull_meV_per_atom": 34, "magnetic_order": "none"}, "notes_on_the_results": {"notes": ["Among the atoms of Ag, Vzz lies along 4 different directions.", "By Löwdin's projections, Ag's d orbitals hold 9.84 electrons, and dxy + dx²−y² − (dxz + dyz)/2 − dz² is −0.01, with z along the axis of Vzz. These counts move charge from anions to cations, so they compare only between sites with like neighbours, and to about 0.03 electron. A positive imbalance makes Vzz more positive, but uneven p orbitals, which aren't counted, often outweigh it.", "The remaining notes are on the crystal's structure and ground state.", "The crystal lies 34 meV per atom above another structure of this formula, one from the Materials Project in space group Imma."]}, "run_times": {"this_property": ["r²SCAN single point with electric field gradients, 2 runs (6 atoms): 20 s (14×14×14 k-mesh) and 24 s (11×11×11 k-mesh) on 4 vCPUs (Intel Xeon).", "r²SCAN single point (6 atoms, 9×9×9 k-mesh): 12 s on 4 vCPUs (Intel Xeon).", "Together these used 3.7 vCPU-minutes."]}}